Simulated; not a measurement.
{"formula": "CuAl", "space_group": "P2_1/m", "property": "surface energy and work function", "of": {"face": "(0 0 1)", "terminations": ["Al, with Cu at 0.83 Å beneath it as cut", "Al, with Cu at 0.96 Å beneath it as cut"]}, "method": {"name": "r²SCAN on a slab", "program": "dft", "known_error": "In our r²SCAN tests, work functions were 0.2 eV too low on average and up to 0.7 (37 faces of 16 crystals), and five elements' mean surface energies within 21% of measurement; compounds' are untested."}, "notes": ["The surface stress is rough: in our test on one face of a metal, it went from 0.8 to 1.9 N/m with the mesh and the thickness.", "The cut breaks 34.5 Cu–Al (2.47 to 2.59 Å), 11.5 Al–Al (2.95 Å) and 5.8 Cu–Cu (2.68 Å) bonds per nm², for the two new faces together.", "The slab's two sides differ, so its energy and stress are their means, and any pair of numbers is in the order of the terminations.", "The slab is bare and stoichiometric. A learned potential (PET-OMat) chose its cut and starting positions, from which r²SCAN relaxed it, with its middle held. A reconstruction may have been missed, and no other thickness was tried."], "caution": "The crystal's structure or ground state is in some doubt; see the notes after the results.", "structure": {"cell": {"a": 6.059, "b": 2.87, "c": 6.268, "beta": 96.06}, "sites": [["Cu", "2e", 0.1726, 0.25, 0.0291], ["Cu", "2e", 0.3191, 0.25, 0.4486], ["Al", "2e", 0.5101, 0.25, 0.8168], ["Al", "2e", 0.9071, 0.25, 0.3148]], "relaxed_in": "r²SCAN", "starting_structure": "a calculated one from the Alexandria database", "slab": {"atoms": 24, "thickness_A": 18.7, "surface_cell": {"a": 2.87, "b": 6.06, "gamma": 90.0}}}, "values": {"mean_surface_energy_J_per_m2": 1.69, "work_function_eV": [4.56, 4.46], "mean_tensile_surface_stress_averaged_over_directions_N_per_m": 2.6, "outer_atoms_move_out_from_slab_middle_A": [{"Al": -0.08}, {"Al": 0.04}]}, "ground_state": {"method": "r²SCAN", "program": "dft", "energy_above_hull_meV_per_atom": 73, "magnetic_order": "none"}, "notes_on_the_results": {"notes": ["Another cut of this face gives 1.67 J/m², as the mean of its two sides.", "The remaining notes are on the crystal's structure and ground state.", "The crystal lies 73 meV per atom above another structure of this formula, a measured one (COD 9017528) in space group C2/m."]}, "run_times": {"this_property": ["The learned potential PET-OMat, first guess at the structure, which DFT may not use (8 atoms): 11 s on 4 vCPUs (AMD EPYC).", "The learned potential PET-OMat, screening and relaxations of candidate slabs, 3 runs (at most 112 atoms): from 42 s (1 face) to 2.7 min (14 faces) on 16 vCPUs, summing to 5.3 min.", "r²SCAN relaxation in a fixed cell, 4 runs (cell with vacuum): from 26 s (24 atoms, 78 k-points, 4 steps) to 62 s (40 atoms, 36 k-points, 4 steps) on 16 vCPUs, summing to 3.1 min.", "r²SCAN single point, 8 runs: from 9 s (8 atoms, 1,824 k-points) to 81 s (40 atoms, 81 k-points, cell with vacuum) on 16 vCPUs, summing to 5.2 min.", "Together these used 3.7 vCPU-hours.", "These runs were for 4 cuts of its faces together."]}}